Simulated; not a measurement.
{"formula": "Ni2SiO4", "space_group": "Fd-3m", "property": "the elastic constants, and the bulk, shear and Young's moduli", "method": {"name": "small strains, starting from the crystal as relaxed in rev-vdW-DF2", "program": "VASP 6.6.1", "run_in": "rev-vdW-DF2", "as_run": ["VASP strained the relaxed crystal, in rev-vdW-DF2."], "in_general": "The cell is strained slightly along each independent direction, its atoms are relaxed, and the elastic constants are read from the stresses, in the ground state's own method and magnetic order. The moduli are Hill's means for a dense polycrystal at 0 K. They say how a perfect crystal gives at first, and nothing of when it yields or breaks. Our DFT code, VASP or ABINIT gives the forces and stresses, and our own scripts fit the constants to them. Outside our DFT code they also relax the atoms, and they correct VASP's stress for its cutoff."}, "notes": ["VASP strained the relaxed crystal, in rev-vdW-DF2."], "values": {"bulk_modulus_in_GPa": 208, "shear_modulus_in_GPa": 90, "Young's_modulus_in_GPa": 236}, "structure": {"origin_choice": 2, "cell": {"a": 8.079}, "sites": [["Ni", "16c", 0, 0, 0], ["Si", "8b", 0.375, 0.375, 0.375], ["O", "32e", 0.2557, 0.2557, 0.2557]], "relaxed_in": "rev-vdW-DF2", "starting_structure": "a measured one from the Crystallography Open Database"}, "notes_on_the_results": {"notes": ["Elastic constants in GPa (atoms relaxed under strains of about 1%, averaged over magnetic domains): C₁₁ = 339, C₁₂ = 143, C₄₄ = 85.0.", "A polycrystal, by Hill's mean: bulk modulus 208 GPa, shear modulus 89.9 GPa, Young's modulus 236 GPa, Poisson's ratio 0.31."]}, "run_times": {"this_calculation": ["The learned potential PET-OMat, finite-difference Hessian to precondition DFT's relaxation, 5 runs (28 atoms): 10 to 14 s each on 4 vCPUs (AMD EPYC), summing to 57 s.", "VASP, rev-vdW-DF2 relaxation in a fixed cell for the elastic constants, 5 runs (28 atoms, 72 k-points, spin-polarised): from 4.6 min (2 steps) to 27 min (6 steps) on 32 vCPUs (AMD EPYC), summing to 65 min.", "Together these used 35 vCPU-hours."]}}